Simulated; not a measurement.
{"formula": "ZrSi", "space_group": "Pnma", "property": "relaxed structure and ground state", "method": {"name": "revPBE", "program": "dft", "in_general": "The crystal is relaxed with density functional theory in a plane-wave PAW code, using revPBE, a GGA functional, with spin. DFT starts from a learned potential's guess (PET-MAD or PET-OMat) where that lies near the starting structure, and from the starting structure too where the guess goes far. A few collinear magnetic orders are tried wherever a moment survives, and the relaxation keeps the starting symmetry unless such an order lowers it. All this is at 0 K, for perfectly ordered crystals, without zero-point energy, spin–orbit coupling, a Hubbard U or long-range dispersion forces."}, "structure": {"cell": {"a": 7.044, "b": 3.818, "c": 5.344}, "sites": [["Zr", "4c", 0.1757, 0.25, 0.1255], ["Si", "4c", 0.043, 0.25, 0.6383]], "relaxed_in": "revPBE", "starting_structure": "a calculated one from the Materials Project", "before_relaxation": {"space_group": "Pnma", "cell": {"a": 7.007, "b": 3.793, "c": 5.317}, "sites": [["Zr", "4c", 0.1752, 0.25, 0.1246], ["Si", "4c", 0.0427, 0.25, 0.6369]]}}, "values": {"volume_Å3_per_atom": 17.97, "density_g_per_cm3": 5.51, "formation_energy_eV_per_atom": -0.923, "band_gap_eV": 0.0, "magnetic_order": "none"}, "notes_on_the_results": {"notes": ["Relaxed ZrSi: space group Pnma, 8 atoms in the primitive cell, 17.97 Å³ per atom, 5.51 g/cm³", "Neighbours: Zr has 7 Si at 2.75 to 2.95 Å and 6 Zr (2 at 3.40 and 4 at 3.45 Å). Si has 2 Si at 2.49 Å (100° apart) and 7 Zr at 2.75 to 2.95 Å.", "Formation energy: −0.923 eV per atom, from hcp Zr (space group P6_3/mmc) and Si (space group Fd-3m).", "Magnetism: no moments. No lower state came from starting with parallel spins.", "Band gap (revPBE): none, as the valence and conduction bands overlap, by at least 0.62 eV. The density of states at the Fermi level, averaged over about 0.1 eV, is 0.25 per eV per atom."]}, "run_times": {"this_calculation": ["revPBE single point, 5 runs (8 atoms): from 6 s (210 k-points, light settings) to 13 s (630 k-points) on 4 vCPUs (Intel Xeon), summing to 41 s.", "revPBE relaxation (8 atoms, 280 k-points, 5 steps): 13 s on 4 vCPUs (Intel Xeon).", "revPBE single point with band energies, 3 runs (8 atoms, 320 k-points): from 6 s (bands at 30 k-points) to 18 s (bands at 275 k-points) on 4 vCPUs, summing to 33 s.", "revPBE single point with band energies (8 atoms, 320 k-points, bands at 853 k-points): 11 s on 16 vCPUs (AMD EPYC).", "Together these used 8.7 vCPU-minutes."]}}